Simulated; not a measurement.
{"material": "amorphous SiO₂/largely crystalline HfO₂ with an oxide layer of Sr", "family": "dipole layers between amorphous silica and largely crystalline hafnia", "design": {"dopant": "Sr", "codopant": null, "share": 50}, "added_cations_1e14_per_cm2": {"Sr": 7.26}, "method": "Learned potentials made this structure. NEP89 quenched the two films, and PET-MAD relaxed them, and then, with every mass set to 25 u, melted the middle of the stack at 5000 K, held it at 3200 K for 4.5 ps, cooled it to 1400 K in 9 ps and then to 100 K, and relaxed it. r²SCAN at 500 eV (PAW, Γ point, dipole correction) then relaxed it for up to 12 steps, towards 0.12 eV/Å. Atoms tagged 0 stayed where the potentials put them, and those tagged 2 moved as one body. The undoped stacks' and crystalline oxides' values were calculated beforehand in the DFT code, with the same PAW files. A threshold shift is the vacuum step of a blank, which is the same stack with a layer of HfO₂, less this stack's.", "check_against_measurements": "This method missed its check: for six elements, differences between mean shifts were 0.32 V off, where 0.25 was allowed and predicting no change gives 0.44. That supports a large change's direction, and not its size. The other quantities are unchecked. Measured with Sr alone, in other stacks: the most negative of five caps of unknown dose (Kirsch et al., Applied Physics Letters, 2008), whose shifts were 0.25 to 0.6 V in size (Sivasubramani et al., VLSI Symposium 2007).", "limits": "There is no silicon channel, gate metal or fixed charge, and the layer was put at the interface by hand. The potentials have no explicit long-range electrostatics. PET-MAD's energies favour large dipoles more than r²SCAN's do, so it probably exaggerates differences between layers. The slab's free faces can set its gap. The melt's height is fixed by an assumed volume for each oxide, which the added thickness mostly repeats.", "note": "This is one small glass. Its step scatters from glass to glass by 0.6 to 1.2 V, depending on the layer, so only the mean of many is a prediction. A state's shares are as the DFT code divides it among the atoms, and another division would give other shares.", "zero_of_the_shifts": "The blank only adds HfO₂ to HfO₂, which should shift nothing, yet its vacuum step lies 0.26 ± 0.05 V from that of the stack with no layer, for an unknown cause. So the zero of these shifts is unsure by about that much, and those from the blank were mostly more negative than the measured ones.", "threshold_shift_of_all_cells_V": {"mean": -1.185, "standard_error": 0.085, "cells": 127, "mean_from_the_stack_with_no_layer": -0.909}, "r2SCAN": {"vacuum_step_hafnia_less_silica_eV": 0.15, "slab_gap_eV": 3.835, "highest_filled_state_shares": {"Si": 0.0, "O": 0.95, "Hf": 0.05, "Sr": 0.0}, "lowest_empty_state_shares": {"Si": 0.09, "O": 0.61, "Hf": 0.03, "Sr": 0.27}, "threshold_shift_V": -2.233, "largest_force_left_eV_per_angstrom": 0.065, "dopants": {"Sr": {"effective_coordination_number": 5.02, "oxygen_bond_angstrom": 2.502, "share_of_its_oxygens_on_Si": 0.64, "share_of_its_oxygens_on_Hf": 0.43}}, "Si_O_Si_bridges": 42, "oxygens_on_one_Si": 12, "O_O_bonds": 0}, "structure_from_the_learned_potentials": {"cell_angstrom": [10.5, 10.5, 29.0], "elements": "Si Si Si O O Si O Si O O O O O Si O Si O Si O O O Si O O Si O O O O O Si Si Si O Si Si O Si O O O O Si O Si O O O O O Si Si O O O Si Si O O O Si O O Si O O O O O O O O Hf O O O Hf O O O O O O O O O O O Hf Hf O O O O Hf O Hf Hf Hf Hf Hf O O O O Hf O Hf O Hf Hf O O O O Hf O O Hf O Hf Hf Hf O O Hf Hf O Hf Hf O O O O Hf O O O O O O O O O Sr O Sr Sr Sr Sr O O Sr Sr O O O O O Sr", "tags": "1000001001111010101000100000111111001100000110100011111111101111011010001222122122122221111112211121212112121222112111222112211122122121112212211111111111111111", "positions_angstrom": [[5.859, 5.528, 12.531], [4.351, 6.326, 8.793], [2.448, 8.462, 7.944], [2.838, 4.144, 6.104], [7.627, 9.33, 5.246], [5.653, 1.527, 7.693], [5.162, 0.772, 9.024], [7.677, 0.293, 5.94], [6.146, 0.677, 6.374], [0.576, 2.649, 9.762], [8.982, 8.194, 16.308], [3.86, 6.332, 10.342], [1.926, 5.978, 12.386], [7.079, 5.138, 6.046], [8.784, 8.478, 13.723], [1.261, 4.443, 6.354], [2.418, 4.255, 10.433], [0.442, 7.311, 6.295], [4.992, 9.012, 10.412], [1.574, 8.473, 6.56], [0.241, 3.421, 5.552], [9.214, 2.897, 5.869], [6.508, 2.914, 14.631], [8.537, 1.519, 5.21], [8.112, 7.9, 5.876], [5.745, 7.101, 8.634], [7.882, 7.853, 7.497], [10.353, 6.924, 7.745], [8.785, 3.976, 13.722], [0.442, 0.012, 10.035], [9.954, 6.753, 9.352], [10.305, 1.435, 10.481], [9.925, 8.379, 15.0], [0.085, 5.405, 10.057], [7.291, 6.694, 8.486], [4.309, 4.074, 6.782], [6.717, 9.55, 12.316], [7.537, 9.587, 13.779], [3.362, 9.729, 8.292], [4.557, 2.524, 7.095], [8.149, 4.062, 5.485], [8.451, 0.153, 7.358], [8.473, 1.536, 8.227], [10.141, 7.922, 10.535], [4.172, 10.184, 9.635], [7.405, 5.312, 7.638], [1.656, 8.303, 9.338], [3.285, 7.091, 7.858], [7.002, 2.208, 8.296], [9.685, 7.836, 5.442], [5.361, 8.715, 11.984], [7.507, 4.196, 14.693], [8.352, 6.568, 9.668], [4.274, 4.904, 12.519], [2.472, 0.858, 13.376], [0.837, 9.034, 10.516], [2.817, 10.269, 12.269], [8.82, 1.366, 9.786], [1.587, 9.201, 11.939], [4.376, 4.826, 8.217], [3.06, 5.398, 11.439], [6.795, 4.696, 11.591], [4.052, 9.294, 12.82], [1.059, 4.158, 9.556], [0.984, 4.418, 7.973], [3.248, 0.357, 10.794], [5.622, 7.157, 12.33], [9.368, 2.627, 7.467], [10.04, 1.725, 11.998], [7.318, 6.586, 5.312], [1.026, 5.926, 5.716], [5.529, 4.662, 5.857], [1.328, 9.898, 19.602], [3.784, 6.428, 21.968], [6.271, 1.181, 23.727], [3.784, 9.927, 21.97], [6.52, 2.904, 19.638], [6.313, 6.428, 21.77], [1.066, 6.424, 21.791], [5.17, 4.64, 20.082], [6.27, 4.679, 23.724], [3.471, 1.174, 23.788], [5.142, 1.187, 20.053], [8.711, 8.175, 23.79], [1.025, 4.674, 23.747], [6.271, 8.184, 23.72], [9.04, 2.921, 21.976], [4.096, 1.206, 16.262], [6.55, 9.945, 19.675], [3.964, 8.306, 18.247], [5.14, 8.195, 20.092], [10.434, 4.624, 20.17], [7.7, 1.186, 20.065], [6.313, 9.935, 21.766], [2.322, 6.425, 23.371], [7.904, 10.103, 18.058], [1.0, 6.37, 19.692], [8.862, 4.663, 18.025], [10.158, 1.172, 22.27], [9.136, 1.195, 18.645], [7.564, 9.926, 23.355], [2.332, 7.952, 19.412], [1.067, 9.926, 21.79], [10.324, 2.957, 18.111], [5.008, 6.422, 18.155], [2.322, 2.923, 23.37], [2.655, 2.867, 18.063], [10.155, 4.672, 22.273], [7.657, 8.228, 19.843], [7.563, 6.425, 23.357], [2.322, 9.925, 23.371], [9.04, 9.923, 21.974], [10.377, 8.181, 20.1], [2.366, 1.168, 19.84], [6.315, 2.924, 21.768], [1.259, 2.987, 19.573], [2.378, 4.957, 19.324], [7.674, 4.642, 19.643], [7.563, 2.922, 23.356], [3.471, 8.175, 23.787], [4.902, 4.677, 22.251], [3.956, 4.517, 18.092], [6.442, 6.431, 19.643], [1.068, 2.919, 21.788], [3.786, 2.926, 21.972], [9.085, 8.229, 18.343], [3.844, 1.216, 18.322], [3.741, 7.924, 16.315], [4.901, 8.179, 22.249], [4.903, 1.177, 22.25], [5.224, 2.911, 18.074], [1.027, 8.176, 23.748], [8.709, 4.672, 23.788], [6.482, 5.461, 14.092], [10.156, 8.175, 22.273], [7.737, 6.558, 18.051], [10.43, 1.242, 20.168], [2.682, 9.991, 18.001], [1.027, 1.176, 23.747], [8.713, 1.171, 23.789], [10.256, 6.33, 18.114], [9.041, 6.424, 21.978], [3.47, 4.676, 23.785], [5.255, 9.925, 18.095], [4.086, 2.957, 14.702], [3.64, 4.771, 16.159], [6.558, 0.857, 16.2], [6.492, 7.097, 16.019], [10.385, 1.351, 14.216], [9.858, 6.079, 12.659], [7.993, 4.734, 16.152], [6.476, 9.232, 14.922], [2.589, 6.442, 14.788], [2.75, 9.933, 15.504], [8.108, 0.584, 13.978], [0.343, 9.704, 15.047], [7.844, 2.656, 17.971], [10.396, 10.0, 18.224], [0.28, 7.055, 14.645], [7.618, 2.385, 12.15]]}, "structure_after_r2SCAN": {"cell_angstrom": [10.5, 10.5, 29.0], "elements": "Si Si Si O O Si O Si O O O O O Si O Si O Si O O O Si O O Si O O O O O Si Si Si O Si Si O Si O O O O Si O Si O O O O O Si Si O O O Si Si O O O Si O O Si O O O O O O O O Hf O O O Hf O O O O O O O O O O O Hf Hf O O O O Hf O Hf Hf Hf Hf Hf O O O O Hf O Hf O Hf Hf O O O O Hf O O Hf O Hf Hf Hf O O Hf Hf O Hf Hf O O O O Hf O O O O O O O O O Sr O Sr Sr Sr Sr O O Sr Sr O O O O O Sr", "tags": "1000001001111010101000100000111111001100000110100011111111101111011010001222122122122221111112211121212112121222112111222112211122122121112212211111111111111111", "positions_angstrom": [[5.822, 5.525, 12.434], [4.351, 6.326, 8.793], [2.448, 8.462, 7.944], [2.838, 4.144, 6.104], [7.627, 9.33, 5.246], [5.653, 1.527, 7.693], [5.172, 0.767, 9.015], [7.677, 0.293, 5.94], [6.146, 0.677, 6.374], [0.54, 2.656, 9.785], [8.818, 8.141, 16.129], [3.822, 6.346, 10.32], [1.862, 5.954, 12.313], [7.079, 5.138, 6.046], [8.697, 8.47, 13.557], [1.261, 4.443, 6.354], [2.424, 4.235, 10.39], [0.442, 7.311, 6.295], [4.936, 8.987, 10.358], [1.574, 8.473, 6.56], [0.241, 3.421, 5.552], [9.214, 2.897, 5.869], [6.4, 2.891, 14.448], [8.537, 1.519, 5.21], [8.112, 7.9, 5.876], [5.745, 7.101, 8.634], [7.882, 7.853, 7.497], [10.353, 6.924, 7.745], [8.716, 3.91, 13.614], [0.423, 0.015, 9.99], [9.95, 6.754, 9.347], [10.286, 1.422, 10.492], [9.799, 8.357, 14.861], [0.075, 5.402, 10.041], [7.291, 6.694, 8.486], [4.309, 4.074, 6.782], [6.674, 9.582, 12.181], [7.466, 9.58, 13.657], [3.362, 9.729, 8.292], [4.557, 2.524, 7.095], [8.149, 4.062, 5.485], [8.451, 0.153, 7.358], [8.473, 1.536, 8.227], [10.12, 7.93, 10.516], [4.163, 10.195, 9.62], [7.405, 5.312, 7.638], [1.635, 8.305, 9.318], [3.285, 7.091, 7.858], [7.002, 2.208, 8.296], [9.685, 7.836, 5.442], [5.325, 8.716, 11.928], [7.427, 4.146, 14.576], [8.35, 6.563, 9.662], [4.243, 4.903, 12.452], [2.434, 0.892, 13.303], [0.812, 9.04, 10.492], [2.794, 10.298, 12.214], [8.806, 1.363, 9.782], [1.579, 9.216, 11.896], [4.376, 4.826, 8.217], [3.026, 5.395, 11.4], [6.739, 4.712, 11.456], [4.021, 9.313, 12.754], [1.044, 4.151, 9.555], [0.984, 4.418, 7.973], [3.244, 0.403, 10.754], [5.598, 7.16, 12.259], [9.368, 2.627, 7.467], [10.009, 1.671, 12.008], [7.318, 6.586, 5.312], [1.026, 5.926, 5.716], [5.529, 4.662, 5.857], [1.132, 9.819, 19.406], [3.567, 6.349, 21.762], [6.055, 1.103, 23.521], [3.568, 9.849, 21.764], [6.333, 2.824, 19.452], [6.097, 6.35, 21.565], [0.85, 6.345, 21.586], [4.96, 4.552, 19.873], [6.054, 4.6, 23.519], [3.255, 1.095, 23.582], [4.943, 1.105, 19.848], [8.494, 8.097, 23.585], [0.809, 4.596, 23.542], [6.054, 8.106, 23.515], [8.824, 2.842, 21.77], [3.946, 1.132, 16.081], [6.357, 9.865, 19.484], [3.788, 8.228, 18.074], [4.934, 8.124, 19.888], [10.189, 4.544, 19.915], [7.507, 1.098, 19.883], [6.096, 9.856, 21.561], [2.106, 6.346, 23.165], [7.719, 10.021, 17.871], [0.82, 6.298, 19.5], [8.737, 4.589, 17.936], [9.942, 1.094, 22.065], [8.94, 1.106, 18.466], [7.347, 9.847, 23.149], [2.132, 7.865, 19.197], [0.851, 9.847, 21.584], [10.167, 2.843, 17.885], [4.824, 6.341, 17.971], [2.106, 2.845, 23.165], [2.478, 2.783, 17.878], [9.939, 4.594, 22.067], [7.458, 8.152, 19.657], [7.347, 6.347, 23.152], [2.106, 9.846, 23.166], [8.824, 9.845, 21.768], [10.179, 8.103, 19.897], [2.172, 1.086, 19.642], [6.099, 2.845, 21.562], [1.067, 2.898, 19.369], [2.173, 4.867, 19.135], [7.467, 4.569, 19.487], [7.347, 2.843, 23.151], [3.254, 8.096, 23.581], [4.686, 4.599, 22.046], [3.781, 4.425, 17.936], [6.253, 6.348, 19.454], [0.851, 2.84, 21.583], [3.57, 2.848, 21.766], [8.898, 8.147, 18.172], [3.659, 1.134, 18.142], [3.627, 7.85, 16.128], [4.684, 8.1, 22.043], [4.687, 1.099, 22.045], [5.051, 2.827, 17.875], [0.81, 8.098, 23.542], [8.493, 4.593, 23.583], [6.467, 5.445, 13.971], [9.94, 8.097, 22.067], [7.576, 6.472, 17.887], [10.239, 1.164, 19.967], [2.507, 9.906, 17.813], [0.811, 1.098, 23.542], [8.497, 1.093, 23.584], [10.103, 6.272, 17.907], [8.824, 6.346, 21.773], [3.253, 4.598, 23.58], [5.077, 9.836, 17.89], [3.958, 2.878, 14.522], [3.484, 4.67, 15.998], [6.393, 0.811, 16.051], [6.321, 7.074, 15.874], [10.252, 1.404, 14.274], [9.709, 6.04, 12.586], [7.905, 4.645, 16.031], [6.362, 9.198, 14.746], [2.422, 6.35, 14.722], [2.621, 9.849, 15.346], [8.025, 0.572, 13.91], [0.203, 9.689, 14.931], [7.675, 2.59, 17.816], [10.218, 9.925, 18.025], [0.154, 7.036, 14.506], [7.551, 2.352, 12.079]]}, "run_times": ["melt and quench of 2 cells with the learned potential PET-MAD, 64 runs (160 atoms): 2,060 to 5,392 s each on 4 vCPUs (AMD EPYC, Intel Xeon).", "r²SCAN relaxation, 127 runs (160 atoms): 83 to 706 s each on 16 vCPUs (AMD EPYC, Intel Xeon).", "HSE06 single point, 4 runs (160 atoms): 406 to 810 s each on 16 vCPUs (AMD EPYC, Intel Xeon)."]}